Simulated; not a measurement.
{"formula": "V5WRu6", "space_group": "P2/m", "property": "plasma frequency and Fermi velocity", "method": {"name": "r²SCAN", "program": "The DFT code and BoltzTraP2 26.3.1", "known_error": "In our tests on 28 metals, its plasma frequencies missed the measured ones by 13% in the median and were mostly too high, most of all in the magnets Fe and FeSn, at 1.7 and 2.6 times the measured."}, "notes": ["BoltzTraP2 interpolated the bands from 10218 irreducible k-points. The sums over the Fermi surface are at 300 K, without spin–orbit coupling. The plasma frequency is Drude's, unscreened. All electrons are taken to have one mean free path λ, which isn't calculated. Correlations that make electrons heavier are left out.", "These are the figures of the magnetic order that is given, and can change much with that order.", "The remaining notes are on the crystal's structure and ground state.", "r²SCAN can give a metal moments that are too large, or that the real one lacks, and can choose the wrong order."], "caution": "Some of these results are doubtful; see the notes after them.", "structure": {"cell": {"a": 4.396, "b": 5.819, "c": 6.554, "beta": 102.17}, "sites": [["V", "1a", 0, 0, 0], ["V", "2m", 0.301, 0, 0.6758], ["V", "2n", 0.2942, 0.5, 0.6806], ["W", "1b", 0, 0.5, 0], ["Ru", "2j", 0.5, 0.2445, 0], ["Ru", "4o", 0.2114, 0.248, 0.3508]], "relaxed_in": "r²SCAN", "starting_structure": "a calculated one from the Alexandria database"}, "values": {"plasma_frequency_eV": 3.1, "rms_fermi_velocity_1e5_m_per_s": 2.69, "resistivity_times_mean_free_path_1e-16_ohm_m2": 16.0, "lowest_plasma_frequency_eV": 2.66, "highest_plasma_frequency_eV": 3.46, "resistivity_times_mean_free_path_along_best_axis_1e-16_ohm_m2": 12.3, "resistivity_times_mean_free_path_along_worst_axis_1e-16_ohm_m2": 20.2}, "ground_state": {"method": "r²SCAN", "program": "dft", "energy_above_hull_meV_per_atom": 80, "magnetic_order": "antiferromagnetic"}, "notes_on_the_results": {"notes": ["The plasma frequency is 3.46 eV at 3° from a, 3.12 along b and 2.66 at 3° from the normal to the ab plane, with a root mean square of 3.10. On their own k-mesh, these sums have 0.69 states per eV and atom at the Fermi level.", "The resistivity times λ is 12.3 × 10⁻¹⁶ Ω m² along a, 17.5 along b and 20.2 normal to the ab plane, with a harmonic mean of 16.0.", "These figures aren't quite converged: between the two densest k-meshes that were used, the lowest, the middle and the highest plasma frequency differ by 0.02, 0.17 and 0.07 eV, and their root mean square by 3%."]}, "run_times": {"this_property": ["r²SCAN single point with band energies, 71 runs (24 atoms, 264 k-points, spin-polarised): from 84 s (bands at 253 k-points) to 5.2 min (bands at 269 k-points) on 16 vCPUs, summing to 3.1 h.", "BoltzTraP2, band interpolation and Boltzmann transport, 4 runs (24 atoms): from 6 s (34 bands, 198 irreducible k-points) to 14 s (34 bands, 1,355 irreducible k-points) on 4 vCPUs (Intel Xeon), summing to 34 s.", "BoltzTraP2, band interpolation and Boltzmann transport, 2 runs (24 atoms, 34 bands): 47 s (3,786 irreducible k-points) and 5.2 min (10,218 irreducible k-points) on 32 vCPUs (Intel Xeon).", "Together these used 53 vCPU-hours."]}}